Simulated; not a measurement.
{"formula": "TiAl3", "space_group": "I4/mmm", "property": "dilute substitutional solute", "of": {"solute": "As"}, "method": {"name": "r²SCAN supercell, relaxed in a fixed cell and corrected for its strain", "program": "dft", "known_error": "In pure non-magnetic metals, plain r²SCAN missed 22 measured heats of solution by 0.13 eV on average and up to 0.5, 32 changes of volume by 0.6 Å³ and up to 3.8, with transition metals' the worst, and 18 bindings with a vacancy by 0.07 eV and up to 0.2, and all three heats at saturation were 0.3 to 0.7 eV too high; no compound was checked."}, "notes": ["One atom of As took the place of one of Al or Ti in a supercell of 64 atoms that repeats every 10.8 Å, and the atoms were relaxed in the fixed cell. Each of three unlike sites was calculated.", "No site between the atoms was calculated. Each relaxation kept its starting symmetry, so a lower form with less would have been missed. Zero-point motion and the entropy of vibrations are left out.", "Only the kinds of vacancy beside the solute were calculated, and the host's commonest may be another.", "An element's sites are numbered in the order in which the structure lists them."], "caution": "The crystal's structure or ground state is in some doubt; see the notes after the results.", "values": {"replaces": "Al", "site": ["Al", "2b", 0, 0, 0.5], "heat_of_solution_from_its_element_eV": -0.5, "chemical_potential_of_the_replaced_atom_for_that_heat_from_its_element_eV": -0.31, "heat_of_solution_at_saturation_eV": 0.64, "change_of_volume_Å3_per_solute_atom": -0.8, "strongest_binding_with_a_neighbouring_vacancy_that_is_not_rare_at_that_chemical_potential_eV": -0.05, "that_vacancy_is_of": "Ti"}, "structure": {"cell": {"a": 3.824, "c": 8.562}, "sites": [["Ti", "2a", 0, 0, 0], ["Al", "2b", 0, 0, 0.5], ["Al", "4d", 0, 0.5, 0.25]], "relaxed_in": "r²SCAN", "starting_structure": "a calculated one from the Materials Project"}, "ground_state": {"method": "r²SCAN", "program": "dft", "energy_above_hull_meV_per_atom": 9, "magnetic_order": "none"}, "notes_on_the_results": {"notes": ["Its heat of solution on Al1 is −0.50 eV, counted from black As (space group Cmce, not its usual form), so dissolving it gives off heat. That is for the growth of the host that favours the solute most, with a chemical potential, counted from the element at 0 K, of −0.31 eV for Al, in equilibrium with solid TiAl₂ from the Materials Project. It would be −0.45 eV on Al2 and 1.67 eV on Ti, in the growth that favours each. So those differences aren't site preferences. In a growth in which the host is poorest in Al, the As prefers the site of Al1 to that of Ti by 3.10 eV. In a growth in which the host is poorest in Ti, the As prefers the site of Al1 to that of Ti by 1.86 eV. At saturation the heat on Al1 is 0.64 eV, with chemical potentials, counted from the elements at 0 K, of −1.04 eV for As and −0.21 eV for Al, in equilibrium with solid AlAs from the Materials Project and solid TiAs from the Materials Project. The higher that is, the less dissolves.", "Relaxing moves the nearest atoms: 4 Ti by 0.11 Å inwards on average; 8 Al by 0.06 Å outwards on average. By the cell's stress and the host's bulk modulus, each atom of As would shrink the crystal by 0.8 Å³, or 5% of a mean atom's volume. No moment was put on the solute.", "Its binding energy with a vacancy of Ti at 2.70 Å is −0.05 eV, so they repel. There the As, which is on Al1, moves 0.02 Å towards the empty site. With other neighbours it is 0.37 eV for Al2 at 2.87 Å. Each is counted from the solute and the vacancy in cells of their own, with every cell corrected for its strain. A lone vacancy takes 1.84 eV on Ti and 2.51 eV on Al2, in the growth for which the heat of solution is given. A kind that takes over 0.3 eV more than the cheapest is rare, and its binding doesn't count.", "The remaining notes are on the crystal's structure and ground state.", "The crystal lies 9 meV per atom above another structure of this formula, in space group I4/mmm too but with its atoms arranged differently."]}, "run_times": {"this_property": ["Choice of a supercell: 3 s on 16 vCPUs (AMD EPYC).", "r²SCAN single point, 7 runs: from 6 s (4 atoms, 2,304 k-points) to 3.2 min (63 atoms, 144 k-points) on 4 vCPUs, summing to 8.2 min.", "r²SCAN single point, 10 runs: from 24 s (64 atoms, 16 k-points, spin-polarised) to 2.1 min (63 atoms, 144 k-points) on 16 vCPUs (AMD EPYC), summing to 8.9 min.", "r²SCAN relaxation in a fixed cell, 12 runs (16 k-points): from 15 s (64 atoms, 4 steps) to 49 s (63 atoms, 6 steps) on 16 vCPUs, summing to 5.1 min.", "r²SCAN relaxation in a fixed cell, 2 runs (64 atoms, 16 k-points, 4 steps): 59 to 66 s each on 4 vCPUs (Intel Xeon).", "Together these used 4.4 vCPU-hours.", "Its runs, timed or not, include those on the perfect crystal, but not any shared ones behind its elements' energies and its competing phases."]}}